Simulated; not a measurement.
{"material": "amorphous Sn₃₉In₃₈Hf₂₃ oxide", "family": "amorphous oxide semiconductors", "design": {"base": "In", "second": "Sn", "second_percent": 39, "third": "Hf", "third_percent": 23, "fourth": null, "fourth_percent": 0}, "nominal_atomic_percent": {"Hf": 8.19, "In": 13.52, "O": 64.41, "Sn": 13.88}, "method": "The learned potential PET-MAD-S 1.6 cooled 6 melts of about 101 atoms (starting temperature 3400 to 4300 K) at 76 to 95 K/ps, with its pressure corrected to DFT's, to 45% of their starting temperature, and then to 300 K in a few ps. r²SCAN+rVV10 then relaxed each glass's atoms and volume at 0 K. Springs kept the hot anions from pairing. So fast a quench leaves more disorder than a real glass has, and the composition may really crystallise or unmix. VASP then calculated the cells in r²SCAN+rVV10 at one k-point, without spin. A cell counts as relaxed if no force is over 0.15 eV/Å. A learned potential proposes how the ions follow a strain or a field, and directions in which it slides are pinned. That can leave one cell's modulus a fifth too high. The moduli are Voigt's averages, an upper bound. Neighbours are counted within 1.32 times the cation's usual distance to its three nearest anions, and their means are over the cations. The mean bond length averages each kind of bond's median. The formation energy is from the elements' crystals and molecules, whose runs had their own cutoff and k-meshes, with no correction. The electrons' responses are plain r²SCAN's. ε∞ is from our DFT code, by perturbation theory on a 3×3×3 mesh, with the cells as VASP had relaxed them. The ions' part of κ is VASP's, with Born charges from a finite field at one k-point. The spectrum is VASP's, of independent electrons on a 3×3×3 mesh, with the empty bands raised by HSE06's shift. Tauc's line is fitted where α is 30,000 to 200,000 per cm, and no gap is given where it ends well below the cells' lowest transitions. The index is at 633 nm, from our DFT code's ε∞, with that spectrum's dispersion.", "check_against_measurements": {"summary": "Against measurements on dense films and bulk glasses of oxides and oxynitrides, this method's mean error, and its root-mean-square error in a change, were: density 1% low and 5% (45 cases); Young's modulus 18% low and 21% (29 cases); index 1% high and 3% (34 cases); dielectric constant κ 3% low and 37% (76 cases); Tauc gap 13% low and 23% (31 cases, and 1 with no value). Over amorphous materials of all sorts, they were 1% high and 2% for 50 bond lengths, and 1% high and 13% for 53 coordination numbers. No formation energy or thermal conductivity was compared. Those cases had ε∞ from VASP's finite field at one k-point, so the index and κ with our DFT code's ε∞ haven't been compared with measurements.", "properties": {"density": {"bar": "met", "least_change_taken_as_resolved": "12%"}, "Young's modulus": {"bar": "missed, with an error in a change of 21% (23% among films), against a bar of 11% and 64% for predicting no change", "least_change_taken_as_resolved": "26%"}, "refractive index": {"bar": "missed, with an error in a change of 4.1% among films, against a bar of 3.5% and 19% for predicting no change", "least_change_taken_as_resolved": "7%"}, "dielectric constant κ": {"bar": "missed, with an error in a change of 37% (45% among films), against a bar of 15% and 90% for predicting no change", "least_change_taken_as_resolved": "57%"}, "mean bond length": {"bar": "missed, with an error in a change of 2.7% among films, against a bar of 2% and 22% for predicting no change", "least_change_taken_as_resolved": "4%"}, "mean coordination number": {"bar": "missed, with an error in a change of 13% (15% among films), against a bar of 10% and 69% for predicting no change", "least_change_taken_as_resolved": "17%"}}}, "density_g_per_cm3": {"mean": 7.309, "standard_error": 0.043, "cells": 6}, "youngs_modulus_gpa": {"mean": 123.475, "standard_error": 5.094, "cells": 6}, "refractive_index": {"mean": 2.117, "standard_error": 0.005, "cells": 4}, "static_dielectric_constant": {"mean": 17.516, "standard_error": 1.149, "cells": 4}, "mean_coordination": {"mean": 5.87, "standard_error": 0.063, "cells": 6}, "mean_bond_length_angstrom": {"mean": 2.108, "standard_error": 0.006, "cells": 6}, "formation_energy_ev_per_atom": {"mean": -2.234, "standard_error": 0.006, "cells": 6}, "reuss_lower_bound_on_youngs_modulus_gpa": 103.331, "neighbours": {"Hf": {"O": {"number": 6.347, "median_distance_angstrom": 2.112}}, "In": {"O": {"number": 5.72, "median_distance_angstrom": 2.16}}, "O": {"Hf": {"number": 0.799, "median_distance_angstrom": 2.112}, "In": {"number": 1.206, "median_distance_angstrom": 2.16}, "Sn": {"number": 1.239, "median_distance_angstrom": 2.054}}, "Sn": {"O": {"number": 5.738, "median_distance_angstrom": 2.054}}}, "notes_on_the_results": {"remarks": ["HSE06's highest filled and lowest empty levels at Γ, which may be a defect's, lie 3.05, 2.82, 2.67, 2.68 eV apart in the cells. It puts the six levels on each side of the gap 1.10 eV further apart, on average, than r²SCAN does.", "No Tauc gap is given, since the fitted line ends below the cells' lowest transitions.", "The cells' own indices are 2.132, 2.117, 2.108, 2.111, and those cells' mean density is 7.341 g/cm³."]}, "run_times": ["r²SCAN response to a field in our DFT code, 4 runs (101 to 104 atoms): 34 to 42 s each on one H100."]}